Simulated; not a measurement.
{"material": "R-3m Bi₃Se₄(0001) on Cmcm ZrSi(010)", "family": "joints between two conductors", "design": {"substrate": "ZrSi", "film": "Bi3Se4", "fit": 1}, "method": "One abrupt interface between two stoichiometric slabs in vacuum, at 0 K, with the film strained to the substrate. Indices are on the axes of each space group's standard setting. Each crystal was relaxed beforehand in r²SCAN+rVV10 in VASP. The learned potential PET-MAD ranked its faces and endings, and with D3 chose the arrangement, and but for magnetic metals and some other magnets set the film's thinning and inner displacements and each slab's far face, which DFT holds as they are. r²SCAN+rVV10 in our DFT code (PAW, 480 eV, dipole correction) relaxed up to 6 Å on each side of the interface, and the same atoms of each slab alone, for up to three pairs of endings. The values are those of the pair with the highest work of separation less the cost of its two cuts, which is the potential's less what the bare slabs gain in DFT.", "check_against_measurements": {"summary": "The works were compared with published values for 30 pairs. The 6 pairs of solid elements, whose values rest on estimated surface energies, were 0.27 J/m² off (root mean square), but the 24 of a metal on a carbide, nitride or boride, mostly measured as liquid drops and then raised by 28% (the median by which the solid metals' calculated surface energies exceed their liquids' measured surface tensions), were 1.3 J/m² too high on average, and their differences hardly beat predicting none (1.15 against 1.26 J/m²). The work functions of 41 faces, nearly all of elements, were 0.31 eV off, and 0.11 eV too low on average. Works between other compounds, and the distance, are unchecked. About a fifth of the library was added after this comparison: most of its magnets, ordered alloys and semimetals, every crystal of over 24 atoms, and those with Pr, Nd or a noble gas.", "properties": {"work of separation": {"bar": "missed, with an error in a change of 1.18 J/m², against a bar of 0.45 and 1.44 for predicting no change", "least_change_taken_as_resolved": "1.45 J/m²"}, "contact potential": {"bar": "missed, with an error in a change of 0.41 eV, against a bar of 0.30 and 0.82 for predicting no change", "least_change_taken_as_resolved": "0.45 eV"}}}, "warnings": ["Nothing tests how far the two crystals would react in time, or whether this interface could be grown. Other faces, endings or oxygen contents can give very different values."], "caution": "Some of these results are doubtful; see the notes after them.", "substrate": {"formula": "ZrSi", "space_group": "Cmcm", "lattice_lengths_A": [3.763, 9.933, 3.751], "face": "(010)", "cells_in_the_ending": 1, "outer_planes_before_relaxing": "Si, Zr at 0.7 Å, Zr at 2.7 Å", "on_the_relaxed_bare_face": "each element's outermost atom lies at a depth of 0.0 Å for Si and 0.5 Å for Zr", "bare_work_function_eV": 4.54}, "film": {"formula": "Bi3Se4", "space_group": "R-3m", "lattice_lengths_A": [4.327, 4.327, 37.874], "face": "(0001)", "cells_in_the_ending": 1, "outer_planes_before_relaxing": "Se, Bi at 1.4 Å", "on_the_relaxed_bare_face": "each element's outermost atom lies at a depth of 0.0 Å for Se and 0.9 Å for Bi", "note": "The lattice lengths are the unstrained crystal's, and the bare levels the strained film's.", "bare_work_function_eV": 4.96}, "fit": "7 cells of Bi₃Se₄(0001) on 8 of ZrSi(010), with [10-10] along [001], in 112.9 Å² and 145 atoms; the film is strained by +0.1% and −0.6% in the plane and +0.5% along its normal", "values": {"work_of_separation_J_per_m2": 0.83, "shortest_distance_across_A": 2.3, "contact_potential_eV": 0.43}, "standard_errors": {}, "definitions": {"work_of_separation_J_per_m2": "The energy to part the interface into two relaxed slabs, with the film still strained.", "shortest_distance_across_A": "The shortest distance between an atom of the substrate and one of the film.", "contact_potential_eV": "The film's work function less the substrate's, on the bare faces that join."}, "search": ["the learned potential PET-MAD, with D3's dispersion, relaxed 32 placings, and has a work of separation of 0.88 J/m² for this one", "ZrSi ends, before relaxing and in one cell of its face, in Si, Zr at 0.7 Å, Zr at 2.7 Å", "Bi₃Se₄ ends, before relaxing and in one cell of its face, in Se, Bi at 1.4 Å"], "other_endings": [], "bonding": "shortest distance across 2.30 Å (Se–Si, the film's atom first); contacts within 1.17 times their covalent radii and 0.7 Å of both atoms' shortest: Se–Si 0.9 per nm² at 2.30 Å, Bi–Si 3.5 per nm² at 2.78–2.91 Å, Se–Zr 7.1 per nm² at 2.91–2.99 Å, Bi–Zr 3.5 per nm² at 3.28–3.37 Å", "structure": {"cell_A": [[-7.501, 0.0, 0.0], [-3.751, -15.051, 0.0], [0.0, 0.0, 40.32]], "symbols": "Si Zr Zr Si Si Zr Zr Si Si Zr Zr Si Si Zr Zr Si Si Zr Zr Si Si Zr Zr Si Si Zr Zr Si Si Zr Zr Si Si Zr Zr Si Si Zr Zr Si Si Zr Zr Si Si Zr Zr Si Si Zr Zr Si Si Zr Zr Si Si Zr Zr Si Si Zr Zr Si Si Zr Zr Si Si Zr Zr Si Si Zr Zr Si Si Zr Zr Si Si Zr Zr Si Si Zr Zr Si Si Zr Zr Si Si Zr Zr Si Se Bi Se Bi Se Bi Se Se Bi Se Bi Se Bi Se Se Bi Se Bi Se Bi Se Se Bi Se Bi Se Bi Se Se Bi Se Bi Se Bi Se Se Bi Se Bi Se Bi Se Se Bi Se Bi Se Bi Se", "substrate_atoms": 96, "positions_from_the_learned_potential_A": [[-6.57, -11.29, 7.34], [-4.69, -9.41, 7.85], [-6.56, -11.29, 10.04], [-4.69, -9.41, 10.64], [-6.56, -9.41, 12.2], [-4.69, -11.29, 12.87], [-6.56, -9.41, 14.95], [-4.69, -11.29, 15.62], [-6.57, -11.29, 17.2], [-4.68, -9.41, 17.77], [-6.54, -11.27, 20.03], [-4.69, -9.39, 20.47], [-6.57, -7.53, 7.34], [-4.69, -5.65, 7.85], [-6.56, -7.53, 10.04], [-4.69, -5.64, 10.64], [-6.56, -5.64, 12.2], [-4.69, -7.53, 12.87], [-6.56, -5.64, 14.95], [-4.69, -7.53, 15.62], [-6.56, -7.52, 17.2], [-4.68, -5.63, 17.8], [-6.57, -7.56, 20.05], [-4.66, -5.69, 20.52], [-6.57, -3.76, 7.34], [-4.69, -1.88, 7.85], [-6.56, -3.76, 10.04], [-4.69, -1.88, 10.64], [-6.56, -1.88, 12.2], [-4.69, -3.76, 12.87], [-6.56, -1.88, 14.95], [-4.69, -3.76, 15.62], [-6.56, -3.76, 17.2], [-4.69, -1.88, 17.83], [-6.55, -3.87, 20.02], [-4.8, -1.87, 20.53], [-2.81, -11.29, 7.34], [-8.44, -9.41, 7.85], [-2.81, -11.29, 10.04], [-8.44, -9.41, 10.64], [-2.81, -9.41, 12.2], [-8.44, -11.29, 12.87], [-2.81, -9.41, 14.95], [-8.44, -11.29, 15.62], [-10.31, -11.29, 17.2], [-8.44, -9.41, 17.77], [-2.83, -11.25, 20.05], [-8.44, -9.42, 20.47], [-2.81, -7.53, 7.34], [-8.44, -5.65, 7.85], [-2.81, -7.53, 10.04], [-8.44, -5.64, 10.64], [-2.81, -5.64, 12.2], [-8.44, -7.53, 12.87], [-2.81, -5.64, 14.95], [-8.44, -7.53, 15.62], [-2.81, -7.52, 17.2], [-8.44, -5.65, 17.74], [-2.79, -7.54, 20.03], [-8.47, -5.65, 20.44], [-2.81, -3.76, 7.34], [-0.94, -1.88, 7.85], [-2.81, -3.76, 10.04], [-0.94, -1.88, 10.64], [-2.81, -1.88, 12.2], [-0.94, -3.76, 12.87], [-2.81, -1.88, 14.95], [-0.94, -3.76, 15.62], [-2.82, -3.77, 17.16], [-0.96, -1.88, 17.74], [-2.78, -3.73, 19.9], [-0.74, -1.88, 20.35], [-2.81, -0.0, 7.34], [-4.69, -13.17, 7.85], [-2.81, -0.0, 10.04], [-4.69, -13.17, 10.64], [-6.56, -13.17, 12.2], [-4.69, -15.05, 12.87], [-6.56, -13.17, 14.95], [-4.69, -15.05, 15.62], [-6.57, -15.05, 17.16], [-4.68, -13.17, 17.74], [-2.78, -0.02, 19.9], [-4.72, -13.16, 20.44], [-6.57, -0.0, 7.34], [-8.44, -13.17, 7.85], [-6.56, -0.0, 10.04], [-8.44, -13.17, 10.64], [-10.31, -13.17, 12.2], [-8.44, -15.05, 12.87], [-10.31, -13.17, 14.95], [-8.44, -15.05, 15.62], [-6.56, -0.0, 17.2], [-8.43, -13.18, 17.8], [-10.31, -14.93, 20.02], [-8.41, -13.12, 20.52], [-3.01, -6.17, 32.98], [-1.76, -4.02, 31.58], [-8.0, -6.17, 29.59], [-6.74, -4.02, 27.95], [-1.76, -4.02, 26.38], [-8.01, -6.31, 24.41], [-7.23, -4.1, 22.86], [-6.76, -8.32, 32.98], [-5.51, -6.17, 31.58], [-4.25, -8.32, 29.59], [-2.99, -6.17, 27.95], [-5.41, -6.26, 26.28], [-4.2, -8.37, 24.34], [-2.77, -6.7, 22.79], [-6.76, -12.62, 32.98], [-5.51, -10.47, 31.58], [-4.25, -12.62, 29.59], [-2.99, -10.47, 27.95], [-5.52, -10.49, 26.4], [-4.26, -12.5, 24.4], [-2.84, -10.69, 22.88], [-3.01, -10.47, 32.98], [-9.26, -8.32, 31.58], [-8.0, -10.47, 29.59], [-6.74, -8.32, 27.95], [-9.27, -8.32, 26.4], [-7.94, -10.44, 24.34], [-6.6, -8.12, 22.88], [-3.01, -1.87, 32.98], [-5.51, -14.77, 31.58], [-0.5, -1.87, 29.59], [-10.49, -14.78, 27.95], [-5.51, -14.79, 26.38], [-7.89, -1.88, 24.48], [-10.97, -14.72, 22.86], [-10.51, -14.77, 32.98], [-9.26, -12.62, 31.58], [-8.0, -14.77, 29.59], [-6.74, -12.63, 27.95], [-9.17, -12.54, 26.28], [-8.23, -15.01, 22.65], [-6.52, -12.1, 22.79], [-6.76, -4.02, 32.98], [-5.51, -1.87, 31.58], [-4.25, -4.02, 29.59], [-2.99, -1.87, 27.95], [-5.53, -1.88, 26.36], [-4.49, -3.79, 22.65], [-2.19, -1.88, 22.1]], "relaxed_positions_A": [[-6.57, -11.29, 7.34], [-4.69, -9.41, 7.85], [-6.56, -11.29, 10.04], [-4.69, -9.41, 10.64], [-6.56, -9.41, 12.2], [-4.69, -11.29, 12.87], [-6.56, -9.41, 14.95], [-4.69, -11.29, 15.62], [-6.57, -11.29, 17.25], [-4.68, -9.41, 17.79], [-6.51, -11.28, 20.09], [-4.66, -9.4, 20.5], [-6.57, -7.53, 7.34], [-4.69, -5.65, 7.85], [-6.56, -7.53, 10.04], [-4.69, -5.64, 10.64], [-6.56, -5.64, 12.2], [-4.69, -7.53, 12.87], [-6.56, -5.64, 14.95], [-4.69, -7.53, 15.62], [-6.55, -7.52, 17.25], [-4.69, -5.61, 17.82], [-6.56, -7.55, 20.1], [-4.65, -5.7, 20.53], [-6.57, -3.76, 7.34], [-4.69, -1.88, 7.85], [-6.56, -3.76, 10.04], [-4.69, -1.88, 10.64], [-6.56, -1.88, 12.2], [-4.69, -3.76, 12.87], [-6.56, -1.88, 14.95], [-4.69, -3.76, 15.62], [-6.56, -3.75, 17.21], [-4.69, -1.88, 17.85], [-6.58, -3.85, 20.0], [-4.81, -1.88, 20.59], [-2.81, -11.29, 7.34], [-8.44, -9.41, 7.85], [-2.81, -11.29, 10.04], [-8.44, -9.41, 10.64], [-2.81, -9.41, 12.2], [-8.44, -11.29, 12.87], [-2.81, -9.41, 14.95], [-8.44, -11.29, 15.62], [-10.31, -11.29, 17.25], [-8.43, -9.41, 17.79], [-2.81, -11.26, 20.09], [-8.42, -9.41, 20.5], [-2.81, -7.53, 7.34], [-8.44, -5.65, 7.85], [-2.81, -7.53, 10.04], [-8.44, -5.64, 10.64], [-2.81, -5.64, 12.2], [-8.44, -7.53, 12.87], [-2.81, -5.64, 14.95], [-8.44, -7.53, 15.62], [-2.82, -7.52, 17.24], [-8.43, -5.64, 17.75], [-2.76, -7.54, 20.09], [-8.45, -5.65, 20.46], [-2.81, -3.76, 7.34], [-0.94, -1.88, 7.85], [-2.81, -3.76, 10.04], [-0.94, -1.88, 10.64], [-2.81, -1.88, 12.2], [-0.94, -3.76, 12.87], [-2.81, -1.88, 14.95], [-0.94, -3.76, 15.62], [-2.82, -3.76, 17.18], [-0.96, -1.88, 17.76], [-2.76, -3.74, 19.89], [-0.76, -1.88, 20.39], [-2.81, -0.0, 7.34], [-4.69, -13.17, 7.85], [-2.81, -0.0, 10.04], [-4.69, -13.17, 10.64], [-6.56, -13.17, 12.2], [-4.69, -15.05, 12.87], [-6.56, -13.17, 14.95], [-4.69, -15.05, 15.62], [-6.57, -15.05, 17.18], [-4.69, -13.18, 17.75], [-2.76, -0.02, 19.89], [-4.7, -13.16, 20.46], [-6.57, -0.0, 7.34], [-8.44, -13.17, 7.85], [-6.56, -0.0, 10.04], [-8.44, -13.17, 10.64], [-10.31, -13.17, 12.2], [-8.44, -15.05, 12.87], [-10.31, -13.17, 14.95], [-8.44, -15.05, 15.62], [-6.56, -0.01, 17.21], [-8.44, -13.2, 17.82], [-10.33, -14.96, 20.0], [-8.4, -13.12, 20.53], [-3.03, -6.18, 33.07], [-1.78, -4.03, 31.66], [-8.02, -6.18, 29.68], [-6.77, -4.03, 28.04], [-1.75, -3.99, 26.46], [-8.0, -6.29, 24.48], [-7.27, -4.05, 22.91], [-6.79, -8.33, 33.07], [-5.53, -6.18, 31.66], [-4.27, -8.33, 29.68], [-3.02, -6.18, 28.04], [-5.42, -6.27, 26.38], [-4.22, -8.39, 24.43], [-2.75, -6.75, 22.89], [-6.79, -12.63, 33.07], [-5.53, -10.48, 31.66], [-4.27, -12.63, 29.68], [-3.02, -10.48, 28.04], [-5.51, -10.53, 26.48], [-4.25, -12.52, 24.49], [-2.86, -10.7, 22.97], [-3.03, -10.48, 33.07], [-9.28, -8.33, 31.66], [-8.02, -10.48, 29.68], [-6.77, -8.33, 28.04], [-9.26, -8.28, 26.48], [-7.97, -10.43, 24.43], [-6.6, -8.11, 22.97], [-3.03, -1.87, 33.07], [-5.53, -14.78, 31.66], [-0.52, -1.88, 29.68], [-10.52, -14.78, 28.04], [-5.5, -14.81, 26.46], [-7.92, -1.88, 24.55], [-11.03, -14.75, 22.91], [-10.54, -14.78, 33.07], [-9.28, -12.63, 31.66], [-8.02, -14.78, 29.68], [-6.77, -12.63, 28.04], [-9.17, -12.54, 26.37], [-8.26, -14.9, 22.66], [-6.5, -12.07, 22.89], [-6.79, -4.03, 33.07], [-5.53, -1.88, 31.66], [-4.27, -4.03, 29.68], [-3.02, -1.88, 28.04], [-5.55, -1.87, 26.44], [-4.51, -3.91, 22.66], [-2.3, -1.88, 22.1]], "largest_force_eV_per_A": 0.037}, "notes_on_the_results": {"warnings": ["The joined cell has rearranged, moving an atom of Bi in Bi₃Se₄ by 1.8 Å, and another search could end elsewhere.", "The crystals have begun to react or mix, and the values include that. These atoms have lost at least half of their shortest bonds to their own crystal, and are bonded to the other: 1 Bi of Bi₃Se₄ (from Se to Si).", "Alone, the slab of Bi₃Se₄ has rearranged, moving an atom of Bi by 2.0 Å. Its bare levels are that slab's, and the work is measured against it."]}, "run_times": ["structure search with the learned potential PET-MAD and D3 (145 atoms): 210 s on 16 vCPUs (AMD EPYC).", "r²SCAN+rVV10 relaxation of a slab in our DFT code, 3 runs (49 to 145 atoms): 103 to 401 s each on 16 vCPUs (Intel Xeon).", "r²SCAN+rVV10 single point of a slab in our DFT code, 3 runs (49 to 145 atoms): 108 to 364 s each on 16 vCPUs (Intel Xeon)."]}